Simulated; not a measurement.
{"fragment": "Ir(MeCp)(chd)", "formula": "IrC12H15", "abbreviations": {"MeCp": "methylcyclopentadienyl, C6H7", "chd": "1,3-cyclohexadiene, C6H8"}, "face": "Ir(211)", "about": "Part of a network of reactions for the thermal atomic layer deposition of Ir on itself. The slab was cut from the crystal at rev-vdW-DF2's lattice (a = 3.859 Å), and is 8.5 Å thick, with its lowest 50% of atoms held. It has (111) terraces three atoms wide, between (100) steps. In rev-vdW-DF2's tests of this slab with Cl, CO and an adatom, a finer k-mesh than the energies' moved an energy of adsorption by up to 0.008 eV (0.4%), a wider cell (where the site was the same) by 0.009 eV (0.5%), and more held layers by 0.02 eV (1.2%), where the percentages are of those energies' mean size.", "method": "Plane-wave PAW DFT. rev-vdW-DF2 made the structures and vibrations, from starts that learned potentials proposed, and r²SCAN+rVV10, optB88-vdW and RPBE are single points on those structures. optB88-vdW is close kin to rev-vdW-DF2, so their agreement shows little, and RPBE has no dispersion, so it binds large fragments too weakly. A star marks what is adsorbed. Each fragment is alone in its cell on a clean face, where a film that grows is crowded and rough. Energies are electronic, with no zero-point energy unless they say so. The slab is Ir120, with its lowest 60 atoms held, in a cell of 1.82 nm² by 27.5 Å, with a dipole correction. Its k-mesh is 2×2 shifted for structures and 2×2 shifted for energies, which are extrapolated from a Gaussian smearing of 0.2 eV. Each energy had a search for lower electronic states. rev-vdW-DF2's also tested for a magnet, and the other methods have spin only where it found one. Free molecules and solids were relaxed in rev-vdW-DF2 too, in cells and meshes of their own, and each method has one cutoff for them and the slab. Atoms count as bonded within 1.22 times the sum of their covalent radii plus 0.1 Å, and hollows of different stacking aren't told apart. Wavenumbers are with the slab held still, so by the reduced mass the stretch of a bond to one of its atoms is too low, by up to about half where that atom is much the lighter.", "search": "The learned potential PET-MAD relaxed 112 starts, which were made by bringing the free molecule down onto the face, and as that could put its centre on the slab, 24 more that were docked. It then tried 96 changes to the lowest. Another learned potential relaxed 144 more starts. DFT relaxed 4 of the proposed structures.", "known_errors": ["Against 9 binding energies of H, O and small molecules on Ru, Rh and Ir, derived from measurements, the mean absolute error was 0.33 eV (29% of the mean size) in rev-vdW-DF2, 0.49 (43%) in r²SCAN+rVV10, 0.33 (29%) in optB88-vdW and 0.29 (25%) in RPBE. In rev-vdW-DF2, all of them were too strong. RPBE's error is mostly that of NH₃ and two alkanes, which it binds too weakly or not at all. In rev-vdW-DF2, 7 differences between them of over 0.2 eV (0.61 on average) were 25% off, and 100% had the right sign. So rev-vdW-DF2 missed our pass mark (0.2 eV and 25%, with differences under 50% off and 85% right in sign). Trends between faces are barely tested. No measured case had a halogen, a precursor or a large ligand, or was on Mo or a compound.", "In all 26 whole reactions that were checked against tabulated enthalpies (of metal halides, carbonyls and RuO₄), all four methods put the way from the gaseous precursor to the film too far uphill, by a mean 1.6 to 1.9 eV a molecule (47% to 57% of the mean size). Their spread doesn't show this error, and how it's shared among the steps is unknown.", "A random 75 early fragments were searched again, about three times as hard and from another seed. In rev-vdW-DF2 that found a state over 0.1 eV lower (3% of a mean formation energy) in 6 of them, by at most 0.8 eV. The larger ones among them had had about 50 to 65 starts on PET-MAD, where later ones have 112."], "first_starts_that_became_something_else_on_PET-MAD": {"Ir(cyclo[C(CH3)CHCCHCH])(chd)* + H*": 1}, "adsorption_energy_eV": {"reaction": "Ir(MeCp)(chd)(g) → Ir(MeCp)(chd)*", "rev-vdW-DF2": -4.9, "r²SCAN+rVV10": -5.58, "optB88-vdW": -4.77, "RPBE": -1.95, "range": "3.63 eV, 84% of their mean size (0.81 eV without RPBE)", "signs": "agree"}, "formation_energy_eV": {"reaction": "Ir(solid) + 12 CH4(g) → Ir(MeCp)(chd)* + 16.5 H2(g)", "rev-vdW-DF2": 8.67, "r²SCAN+rVV10": 9.61, "optB88-vdW": 8.81, "RPBE": 13.07, "range": "4.40 eV, 44% of their mean size (0.94 eV without RPBE)", "signs": "agree"}, "desorption": {"about": "Whole, by detailed balance with an ideal gas, assuming that every collision sticks with no barrier, on 15 sites a nm². It may react sooner. The adsorbate's atoms vibrate harmonically on a rigid slab, with imaginary modes and those under 50 cm⁻¹ raised to that, which understates the entropy of what is loosely bound.", "°C": [200, 300, 400], "rev-vdW-DF2_zero_point_change_on_adsorbing_eV": -0.11, "free_energy_of_adsorption_at_10_Pa_eV": {"rev-vdW-DF2": [-3.44, -3.12, -2.8], "r²SCAN+rVV10": [-4.12, -3.8, -3.48], "optB88-vdW": [-3.31, -2.99, -2.67], "RPBE": [-0.49, -0.17, 0.15]}, "log10_rate_constant_per_s": {"rev-vdW-DF2": [-33.0, -23.8, -17.4], "r²SCAN+rVV10": [-40.3, -29.8, -22.5], "optB88-vdW": [-31.6, -22.7, -16.4], "RPBE": [-1.6, 2.1, 4.7], "range": [38.7, 31.9, 27.2], "range_without_RPBE": [8.7, 7.1, 6.1]}}, "in_rev-vdW-DF2": {"bonded": "Ir to 5 Ir; C to 1 Ir (×7)", "bonds_to_the_slab_Å": {"Ir1–Ir(s)": [2.6, 2.6, 2.64, 2.8, 2.88], "C6–Ir(s)": [2.22], "C9–Ir(s)": [2.12], "C11–Ir(s)": [2.18], "C13–Ir(s)": [2.21], "C15–Ir(s)": [2.22], "C17–Ir(s)": [2.22], "C27–Ir(s)": [2.15]}, "own_bonds_Å": {"C2–C6": 1.5, "Ir1–C7": 2.27, "C6–C7": 1.53, "C7–C9": 1.52, "C9–C11": 1.52, "C6–C13": 1.45, "C11–C13": 1.48, "C15–C17": 1.43, "Ir1–C19": 2.11, "C17–C19": 1.49, "C19–C21": 1.53, "C21–C24": 1.54, "C15–C27": 1.49, "C24–C27": 1.54}, "bader_charge_e": -0.28, "bader_charges_e": {"Ir1": 0.2, "C2": 0.01, "C6": -0.06, "C7": -0.12, "C9": -0.1, "C11": -0.11, "C13": -0.11, "C15": -0.1, "C17": -0.09, "C19": -0.12, "C21": 0.05, "C24": 0.04, "C27": -0.1}, "work_function_eV": {"clean": 5.53, "with_it": 4.54}, "d_band_centre_of_the_bonded_atoms_when_clean_eV": -2.08, "largest_move_of_a_slab_atom_Å": 0.18, "wavenumbers_cm-1": "71 85 101 111 116 123 136 156 163 193 204 209 259 328 355 360 398 414 434 480 510 526 547 577 587 601 708 726 780 782 804 813 833 839 846 873 887 895 910 930 951 966 976 987 989 995 1019 1046 1064 1109 1113 1146 1172 1174 1176 1200 1246 1257 1261 1284 1311 1322 1335 1348 1392 1401 1419 1424 1439 2815 2882 2891 2907 2908 2911 2937 2964 2975 2980 3008 3017 3028 3048 3072", "poses_and_their_eV_above_it_on_the_structures_mesh": [["Ir to 5 Ir; C to 1 Ir (×7)", 0.0], ["Ir to 3 Ir; C to 1 Ir (×6)", 0.63], ["Ir to 5 Ir; C to 1 Ir (×4)", 0.89]], "structure_Å": "Ir1 0.00 0.00 0.83; C2 3.30 1.07 2.74; H3 2.81 1.91 2.20; H4 2.77 1.00 3.72; H5 4.35 1.34 2.94; C6 3.18 -0.23 2.00; C7 1.82 -0.90 1.85; H8 1.37 -0.94 2.86; C9 2.19 -2.29 1.38; H10 1.46 -3.08 1.59; C11 3.63 -2.58 1.80; H12 3.80 -3.42 2.49; C13 4.19 -1.25 2.11; H14 5.11 -1.13 2.70; C15 -3.22 0.05 2.09; H16 -4.27 0.34 2.25; C17 -2.19 1.01 2.33; H18 -2.45 2.02 2.65; C19 -0.86 0.46 2.70; H20 -0.17 1.25 3.06; C21 -1.03 -0.67 3.72; H22 -0.06 -1.02 4.10; H23 -1.55 -0.23 4.60; C24 -1.85 -1.83 3.17; H25 -1.18 -2.60 2.75; H26 -2.40 -2.33 3.99; C27 -2.87 -1.40 2.09; H28 -3.77 -2.02 2.12; Ir(s) -0.41 1.42 -1.35; Ir(s) 0.11 -1.32 -1.41; Ir(s) 2.00 0.54 -0.73; Ir(s) -2.63 0.96 0.16; Ir(s) -2.09 -1.72 0.11; Ir(s) 4.34 -0.34 0.11; Ir(s) 2.54 -2.19 -0.71; Ir(s) 4.88 -3.09 0.10"}, "doubts": ["Some of these results are doubtful; see the notes after them."], "notes_on_the_results": {"doubts": ["It has a ring that lies on the slab, and holds its Ir by only one carbon, so it's well on the way to splitting.", "In DFT 1 of its 4 starts didn't stay whole, and the lowest of those became Ir(chd)* + (MeCp)*, so this minimum may be a high and short-lived one, whose energy is no guide to how strongly the face binds it."]}, "run_times": ["a search for a fragment's poses with the learned potential PET-MAD (148 atoms): 3,500 s on 16 vCPUs (Intel Xeon).", "relaxations with a learned potential, and not DFT (148 atoms): 42 s on one shared H100.", "rev-vdW-DF2 relaxation of a slab, 5 runs (120 to 148 atoms): 117 to 2,295 s each on 16 vCPUs (AMD EPYC, Intel Xeon).", "rev-vdW-DF2 single point on a slab, with a search for lower electronic states, 3 runs (120 to 148 atoms): 104 to 699 s each on 16 vCPUs (AMD EPYC, Intel Xeon).", "r²SCAN+rVV10 single point on a slab, with a search for lower electronic states, 2 runs (120 to 148 atoms): 311 to 464 s each on 16 vCPUs (AMD EPYC).", "optB88-vdW single point on a slab, with a search for lower electronic states, 2 runs (120 to 148 atoms): 120 to 253 s each on 16 vCPUs (AMD EPYC, Intel Xeon).", "RPBE single point on a slab, with a search for lower electronic states, 2 runs (120 to 148 atoms): 76 to 120 s each on 16 vCPUs (AMD EPYC, Intel Xeon).", "rev-vdW-DF2 force constants of an adsorbate by finite differences in the DFT code, 5 runs (148 atoms): 1,263 to 6,984 s each on 16 vCPUs (AMD EPYC, Intel Xeon)."]}